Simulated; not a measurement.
{"formula": "CsSc3(SeO3)2F6", "space_group": "P-3m1", "property": "band gap", "method": {"name": "HSE06, without phonons or spin–orbit coupling, but for the values that name the coupling", "program": "dft"}, "notes": ["HSE06's band edges were sought on its k-mesh, at points where the ground state's bands lie at or near their edges, and where its own levels pointed to a narrower gap. So a place that symmetry doesn't fix is usually taken from those bands, and is only rough.", "Coordinates of k are in the reciprocal axes of the conventional cell."], "structure": {"cell": {"a": 5.673, "c": 10.741}, "sites": [["Cs", "1a", 0, 0, 0], ["Sc", "1b", 0, 0, 0.5], ["Sc", "2d", "1/3", "2/3", 0.2722], ["Se", "2d", "1/3", "2/3", 0.7547], ["O", "6i", 0.4875, 0.5125, 0.8271], ["F", "6i", 0.1669, 0.8331, 0.3907]], "relaxed_in": "r²SCAN", "starting_structure": "a calculated one from the Open Quantum Materials Database"}, "values": {"band_gap_eV": 6.05, "gap_type": "indirect", "valence_top_at": "near k = (0.32, 0.29, 0.5)", "conduction_bottom_at": "M", "least_direct_gap_eV": 6.12, "least_direct_gap_at": "M", "band_gap_with_spin_orbit_eV": 6.05}, "ground_state": {"method": "r²SCAN", "program": "dft", "energy_above_hull_meV_per_atom": 0, "band_gap_eV": 4.85, "magnetic_order": "none"}, "notes_on_the_results": {"notes": ["Spin–orbit coupling doesn't change the gap in r²SCAN on this structure, and so is taken not to change HSE06's."], "on_the_method": {"known_error": "In our tests on 19 crystals other than halides to which it gave over 6 eV, HSE06 missed the measured gap, mostly an edge of absorption, by 0.65 eV on average, and was usually too narrow."}}, "run_times": {"this_property": ["HSE06 single point with band energies (18 atoms, 36 k-points, bands at 7 k-points): 51 s on 16 vCPUs (Intel Xeon).", "r²SCAN+SOC single point with band energies (18 atoms, 36 k-points, with a search for the band edges over many further k-points): 14 s on 16 vCPUs (Intel Xeon).", "Together these used 17 vCPU-minutes.", "Of these, the runs added for a study of the band edges with spin–orbit coupling (methods run: r²SCAN+SOC) used 3.7 vCPU-minutes.", "A calculation may also rest on runs that weren't added for it."]}}